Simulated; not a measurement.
{"formula": "CaCuGe3", "space_group": "C2/m", "property": "optical response and colour of a metal", "method": {"name": "r²SCAN", "program": "dft", "known_error": "In our tests on 21 metals, its reflectance near 633 nm missed the measured one by 4 percentage points in the median, but by 19 to 28 in copper, TiN and AuAl₂, and in an earlier test by 38 in VN."}, "notes": ["The spectrum is that of independent particles, without local fields or spin–orbit coupling. The free electrons' damping isn't calculated, but taken as 0.1 eV. The transitions between bands are smeared by 0.1 eV, and their lifetimes, which would smooth peaks and dips, are left out.", "A reflectance is a flat surface's at normal incidence, and the colour is that of its mirror reflection in daylight. They and ε are means over polarisations. The film is free-standing and has that mean ε, and the sunlight is AM1.5G. The sphere is far smaller than the wavelength, and a value for a range is a mean over photon energy.", "r²SCAN puts the filled d bands of Cu too high, so any transitions from them begin too low, in a true metal by some tenths of an eV.", "The lowest plasmon is taken as the first energy at which ε₁ rises through zero with an ε₂ under 2, or under 5 if that zero is sharp. The strongest peak of energy loss can lie far higher. Over 8 eV ε₁ often grazes zero, so the plasmon can be many eV wide, and another zero could have counted. Its energy hasn't been tested against measurement."], "structure": {"cell": {"a": 21.944, "b": 4.202, "c": 4.165, "beta": 90.14}, "sites": [["Ca", "4i", 0.0819, 0, 0.2532], ["Cu", "4i", 0.3618, 0, 0.2728], ["Ge", "4i", 0.1947, 0, 0.8047], ["Ge", "4i", 0.3065, 0, 0.7608], ["Ge", "4i", 0.4689, 0, 0.2499]], "relaxed_in": "r²SCAN", "starting_structure": "a calculated one from the Alexandria database"}, "values": {"unscreened_plasma_energy_of_free_electrons_eV": 4.42, "least_unscreened_plasma_energy_over_polarisations_eV": 2.45, "polarisation_of_plasmon_and_onset": "in the direction in which the crystal conducts best", "lowest_plasmon_eV": 14.99, "interband_onset_eV": null, "reflectance_percent": {"450 nm": 56, "550 nm": 58, "633 nm": 58, "650 nm": 58}, "permittivity_at_633_nm": {"ε1": 0.2, "ε2": 21}, "interband_ε2": {"0.5 eV": 62, "0.75 eV": 39, "1 eV": 32, "1.25 eV": 26, "1.5 eV": 21, "2 eV": 21, "3 eV": 16, "5 eV": 7.7}, "colour_CIELAB": {"L*": 81, "a*": 0, "b*": 3, "C*": 3}, "sunlight_absorbed_by_an_opaque_piece_percent": 40, "daylight_through_a_10_nm_film_percent": 24, "width_of_hyperbolic_range_eV": 0.0, "absorption_of_a_small_sphere_in_water_um2_per_um3": {"400 to 700 nm": 15, "700 to 1350 nm": 4.5}, "mean_interband_ε2_from_800_to_2500_nm": 33}, "ground_state": {"method": "r²SCAN", "program": "dft", "energy_above_hull_meV_per_atom": 64, "magnetic_order": "none"}, "notes_on_the_results": {"notes": ["The free electrons' plasma energy is 4.42 eV (5.4 along b, 4.9 at 6° from c and 2.5 nearly perpendicular to the bc plane). The plasmon is given for light polarised in the direction in which the crystal conducts best. With the transitions between bands, the lowest plasmon lies at 14.99 eV, where that polarisation's ε₁ rises through zero and ε₂, with the free electrons' part, is 0.43.", "For light polarised in the direction in which the crystal conducts best, the ε₂ of the transitions between bands is already over 1 at 0.3 eV, the lowest energy that is looked at, so no onset is given. A clear window, in which it stays under 1 just above the plasmon, is looked for only where the plasmon lies under 5 eV.", "At 633 nm, by axis, ε is −11 + 17i along b, −4.5 + 28i nearly perpendicular to the ab plane and 16 + 18i at 5° from a. Depending on the polarisation, the reflectance runs from 47 to 66%, a contrast of 19 points.", "The absorption of a small sphere of it in water has no strong, clear peak between 0.5 and 5 eV, but rises to 67 μm² per μm³ by 5 eV. The sphere's plasmon needs ε₁ near −3.5 and a small ε₂.", "From 0.48 eV to 3.10 eV, ε₁ is negative for one polarisation and positive for another. But to count as hyperbolic it has to be larger in size than ε₂ in both, and no such range is 0.05 eV wide. Within that stretch it comes nearest at 1.47 eV, where ε is −17 + 21i along b and 13 + 16i nearly perpendicular to the bc plane."]}, "run_times": {"this_property": ["r²SCAN single point with independent-particle optics (10 atoms, 280 k-points, 140-point k-mesh for the optics, 138 bands, k·p interpolation between the k-points): 3.5 min on 4 vCPUs (Intel Xeon)."]}}